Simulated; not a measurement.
{"formula": "CeCI", "space_group": "C2/m", "property": "effective masses", "method": {"name": "r²SCAN+rVV10 without spin–orbit coupling or phonons, as the bare bands' conductivity masses, averaged over each edge's carriers at 300 K", "program": "The DFT code and BoltzTraP2 26.3.1", "known_error": "Our tests don't cover masses that fail their checks, or that are from a gap under 0.1 eV."}, "notes": ["Values are capped at 50 mₑ. A heavier mass is only rough, and the interpolation's noise can make it far too light.", "The remaining notes are on the crystal's structure and ground state.", "r²SCAN leaves the 4f electron of trivalent Ce at the Fermi level, which can make an insulator a metal. A partly filled 4f shell has several states in r²SCAN, and a calculation can end in one that is up to 0.1 eV per atom above the lowest.", "Beside the open 4f shell of trivalent Ce, Eu or Yb, the gap in r²SCAN+rVV10 usually opens at the 4f levels, and was 4 to 8 times too narrow in our tests on five oxides.", "r²SCAN+rVV10 can choose the wrong magnetic order, or give one to a crystal that really has none."], "caution": "Some of these results are doubtful; see the notes after them.", "structure": {"cell": {"a": 7.534, "b": 3.981, "c": 10.671, "beta": 93.05}, "sites": [["Ce", "4i", 0.1469, 0, 0.1334], ["C", "4i", 0.4216, 0, 0.0266], ["I", "4i", 0.1686, 0, 0.6623]], "relaxed_in": "r²SCAN+rVV10", "starting_structure": "a calculated one from the Alexandria database"}, "values": {"electron_mass_mₑ": null, "hole_mass_mₑ": null}, "ground_state": {"method": "r²SCAN+rVV10", "program": "dft", "energy_above_hull_meV_per_atom": 0, "magnetic_order": "antiferromagnetic"}, "notes_on_the_results": {"notes": ["Carrier masses, by BoltzTraP2 on the DFT code's bands in r²SCAN+rVV10 without spin–orbit coupling, whose gap is 0.07 eV. They are averaged over the carriers in all of a band edge's valleys at 300 K, with one relaxation time. Below, k is in the reciprocal axes of the conventional cell. The figures in these notes are only a guide, and aren't given as values.", "Electrons, whose edge lies at a point near k = (0, 0.16, 0.07): 0.68 mₑ along a, 6.12 along b and 730 normal to the ab plane, with a harmonic mean of 1.82. Within the layers the mass runs from 0.68 mₑ along a to 6.12 along b, with a harmonic mean of 1.22. Their density-of-states mass, with all bands and valleys, is 5.77 mₑ. At the edge's own wavevector, the next band of its spin lies 0.50 eV higher. Among the states within 0.1 eV of the edge, that vertical distance falls to about 0.35 eV.", "Holes, whose edge lies at a point near k = (1, 0.22, 0): 0.97 mₑ along b, 1.58 along a and 43.4 normal to the ab plane, with a harmonic mean of 1.78. Within the layers the mass runs from 0.97 mₑ along b to 1.58 along a, with a harmonic mean of 1.20. Their density-of-states mass, with all bands and valleys, is 3.41 mₑ. At the edge's own wavevector, the next band of its spin lies 0.40 eV lower. Among the states within 0.1 eV of the edge, that vertical distance falls to about 0.25 eV.", "With a gap under 0.1 eV the masses are unsure, since a slight error in the levels could close it, or change a light mass greatly.", "The remaining notes are on the crystal's structure and ground state.", "By an estimate, a mixture with Ce₃C₂I₃ (structure by analogy, space group C222_1), which is not calculated here, lies about 10 meV per atom below the lowest calculated mixture of competing phases. That is too little for an estimate to count, so the energy above the hull may be too low. The estimate rests on stored DFT results in the DFT code's r²SCAN+rVV10.", "One compound that might be among its lowest competing phases, Ce₁₂C₆I₁₇ (from the Materials Project, space group C2/c, with 70 atoms in its primitive cell), went uncalculated, so the energy above the hull may be too low."]}, "run_times": {"this_property": ["r²SCAN+rVV10 single point with band energies, 6 runs (6 atoms, 588 k-points, spin-polarised): from 16 s (bands at 102 k-points) to 41 s (bands at 320 k-points) on 16 vCPUs, summing to 2.5 min.", "BoltzTraP2, band interpolation and Boltzmann transport (6 atoms, 8 bands, 614 irreducible k-points): 10 s on 4 vCPUs (AMD EPYC).", "Together these used 40 vCPU-minutes."]}}